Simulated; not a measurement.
{"formula": "AgTi2Te4", "space_group": "P2/m", "property": "Bader charges", "method": {"name": "r²SCAN+rVV10, with Bader's analysis of the density", "program": "our DFT code", "known_error": "In our tests on over 100 crystals, our DFT code's and VASP's mean charges of an element differed by 0.01 e in the median, and by about 0.3 e at most, in perchlorates, where our DFT code's match a calculation with all the electrons."}, "notes": ["A Bader charge is not an oxidation state: in a salt it's usually smaller, and in an alloy it also counts how the atoms share the space.", "Our own script averages the atoms' charges, and gives any maximum of the density on a bond between two like atoms of a non-metal or metalloid to those atoms.", "Electrons between the atoms, as in an electride, count as an atom's unless the density has a maximum there.", "The values leave out spin–orbit coupling.", "The remaining notes are on the crystal's structure and ground state.", "r²SCAN+rVV10 can give a metal moments that are too large, or that the real one lacks, and can choose the wrong order."], "caution": "The crystal's structure or ground state is in some doubt; see the notes after the results.", "values": {"mean_charges_e": {"Ag": 0.26, "Ti": 1.46, "Te": -0.8}, "mean_basin_volumes_Å3": {"Ag": 19.3, "Ti": 11.4, "Te": 35.4}}, "structure": {"cell": {"a": 6.74, "b": 3.917, "c": 6.954, "beta": 90.73}, "sites": [["Ag", "1a", 0, 0, 0], ["Ti", "1c", 0, 0, 0.5], ["Ti", "1h", 0.5, 0.5, 0.5], ["Te", "2m", 0.3382, 0, 0.2612], ["Te", "2n", 0.1752, 0.5, 0.7381]], "relaxed_in": "r²SCAN+rVV10", "starting_structure": "a calculated one from the Alexandria database"}, "ground_state": {"method": "r²SCAN+rVV10", "program": "our DFT code", "energy_above_hull_meV_per_atom": 63, "magnetic_order": "antiferromagnetic", "kind_of_order_is_decided_in_this_method": false}, "notes_on_the_results": {"notes": ["The remaining notes are on the crystal's structure and ground state.", "The magnetic order is undecided, since the lowest states are too close to rank with confidence."]}, "run_times": {"this_property": ["Our DFT code, r²SCAN+rVV10 single point with Bader charges (14 atoms, 240 k-points, spin-polarised): 2.3 min on 16 vCPUs (Intel Xeon)."]}}